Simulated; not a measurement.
{"material": "amorphous Sc₀.₇Ti₀.₃O₁.₆₅ on 4H-SiC", "family": "amorphous insulators on GaN and silicon carbide", "design": {"channel": "4H-SiC", "host": "Sc", "guest": "Ti", "share": 0.3, "nitrogen": 0}, "what": "one periodic stack of amorphous Sc₀.₇Ti₀.₃O₁.₆₅ and 4H-SiC(0001), with two interfaces", "formula": "Sc26Ti11C120H24O73Si120", "method": "Quenched from the melt with the learned potential PET-MAD, and partly relaxed in r²SCAN with the channel's inner planes held. The barriers use this stack's line-up, HSE06 edges for the channel, and dielectric-dependent PBE0 edges for the vibrating glass. The channel is two mirrored halves, whose backs are capped with hydrogen and face each other across a gap.", "check_against_measurements": {"summary": "Barriers for holes were compared with 18 photoemission values from three groups, mostly of simple oxides on GaN. A change of insulator within one group's values was 0.63 eV off, against 1.03 eV for predicting no change, but among the metal oxides alone it was hardly better than predicting no change. Barriers for electrons failed the same check (1.6 eV off, no better than no change), and oxynitrides, the interface's own dipole and the other properties are unchecked.", "properties": {"barrier for holes": {"bar": "missed, with an error in a change of 0.63 eV, where 0.5 was allowed and predicting no change gives 1.03", "least_change_taken_as_resolved": "0.65 eV"}}, "failed": {"barrier for electrons": "an error in a change of 1.63 eV, against a bar of 0.50 and 1.60 for predicting no change"}}, "known_limit": "Against 12 measured cases on GaN and SiC, ten of this method's conduction edges were within about 0.8 eV, as often high as low. MgO's was about 3 eV too low, and that of an oxide of Al and Ti 1.5 eV too high. So a change in the barrier for electrons between insulators was no better than predicting none.", "caveats": ["By our own rule, a cell is partly crystallised if its cations' strongest Bragg peak is over half a perfect crystal's. Glassy ones have 0.15 to 0.4 of it, and some lie between.", "The hybrid's gaps of these glasses can miss those of real films by about 2 eV either way. Silica's is 9.9 eV against a measured 8.9 (Afanas'ev and Stesmans, 2000), and MgO's barriers on GaN are 2.3 eV for holes and 0.1 for electrons, against a measured 1.2 and 2.8 (Supardan and colleagues, 2019)."], "quench_ps": 13.8, "partly_crystallised": false, "strongest_bragg_peak_of_the_cations": 0.364, "barriers_ev": {"electrons": 0.178, "holes": 1.928}, "r2scan_gap_at_one_k_point_ev": 1.157, "largest_force_left_ev_angstrom": 0.057, "structure_from_learned_potential": {"lattice_angstrom": [[9.228, 5.328, 0.0], [-9.228, 5.328, 0.0], [0.0, 0.0, 45.3]], "sites_fractional": [["Si", 0.0, 0.4998, 0.6059], ["Si", 0.1648, 0.8311, 0.6043], ["Si", 0.9997, 0.0001, 0.6057], ["Si", 0.1638, 0.3328, 0.6057], ["Si", 0.329, 0.6641, 0.6044], ["Si", 0.3338, 0.1675, 0.6043], ["Si", 0.5012, 0.5, 0.6046], ["Si", 0.6668, 0.8317, 0.6042], ["Si", 0.5002, 0.9965, 0.6044], ["Si", 0.6661, 0.3308, 0.6076], ["Si", 0.8314, 0.6673, 0.6056], ["Si", 0.833, 0.1662, 0.6062], ["C", 0.1639, 0.6653, 0.5906], ["C", 0.3329, 0.9989, 0.5911], ["C", 0.1656, 0.1667, 0.5914], ["C", 0.3317, 0.498, 0.5916], ["C", 0.4991, 0.83, 0.5906], ["C", 0.5014, 0.3328, 0.5915], ["C", 0.6669, 0.6666, 0.5904], ["C", 0.8335, 0.0002, 0.5916], ["C", 0.6668, 0.1656, 0.5919], ["C", 0.8324, 0.4995, 0.5927], ["C", 0.9992, 0.8336, 0.5914], ["C", 0.9981, 0.3329, 0.5915], ["Si", 0.1658, 0.6662, 0.5492], ["Si", 0.3332, 0.9998, 0.5494], ["Si", 0.1662, 0.1667, 0.5496], ["Si", 0.3329, 0.4994, 0.5497], ["Si", 0.4999, 0.8327, 0.5492], ["Si", 0.5007, 0.3333, 0.5497], ["Si", 0.6668, 0.6667, 0.5492], ["Si", 0.8335, 0.0003, 0.5497], ["Si", 0.6669, 0.1669, 0.55], ["Si", 0.8329, 0.4997, 0.5503], ["Si", 0.9997, 0.8334, 0.5496], ["Si", 0.9994, 0.3333, 0.5498], ["C", 0.1667, 0.5, 0.5356], ["C", 0.3333, 0.8333, 0.5356], ["C", 0.1667, 1.0, 0.5356], ["C", 0.3333, 0.3333, 0.5356], ["C", 0.5, 0.6667, 0.5356], ["C", 0.5, 0.1667, 0.5356], ["C", 0.6667, 0.5, 0.5356], ["C", 0.8333, 0.8333, 0.5356], ["C", 0.6667, 1.0, 0.5356], ["C", 0.8333, 0.3333, 0.5356], ["C", 0.0, 0.6667, 0.5356], ["C", 0.0, 0.1667, 0.5356], ["Si", 0.1667, 0.5, 0.4938], ["Si", 0.3333, 0.8333, 0.4938], ["Si", 0.1667, 1.0, 0.4938], ["Si", 0.3333, 0.3333, 0.4938], ["Si", 0.5, 0.6667, 0.4938], ["Si", 0.5, 0.1667, 0.4938], ["Si", 0.6667, 0.5, 0.4938], ["Si", 0.8333, 0.8333, 0.4938], ["Si", 0.6667, 1.0, 0.4938], ["Si", 0.8333, 0.3333, 0.4938], ["Si", 0.0, 0.6667, 0.4938], ["Si", 0.0, 0.1667, 0.4938], ["C", 0.1667, 0.6667, 0.4799], ["C", 0.3333, 0.0, 0.4799], ["C", 0.1667, 0.1667, 0.4799], ["C", 0.3333, 0.5, 0.4799], ["C", 0.5, 0.8333, 0.4799], ["C", 0.5, 0.3333, 0.4799], ["C", 0.6667, 0.6667, 0.4799], ["C", 0.8333, 0.0, 0.4799], ["C", 0.6667, 0.1667, 0.4799], ["C", 0.8333, 0.5, 0.4799], ["C", 0.0, 0.8333, 0.4799], ["C", 0.0, 0.3333, 0.4799], ["Si", 0.1667, 0.6667, 0.4382], ["Si", 0.3333, 0.0, 0.4382], ["Si", 0.1667, 0.1667, 0.4382], ["Si", 0.3333, 0.5, 0.4382], ["Si", 0.5, 0.8333, 0.4382], ["Si", 0.5, 0.3333, 0.4382], ["Si", 0.6667, 0.6667, 0.4382], ["Si", 0.8333, 0.0, 0.4382], ["Si", 0.6667, 0.1667, 0.4382], ["Si", 0.8333, 0.5, 0.4382], ["Si", 0.0, 0.8333, 0.4382], ["Si", 0.0, 0.3333, 0.4382], ["C", 1.0, 0.5, 0.4244], ["C", 0.1667, 0.8333, 0.4244], ["C", 0.0, 0.0, 0.4244], ["C", 0.1667, 0.3333, 0.4244], ["C", 0.3333, 0.6667, 0.4244], ["C", 0.3333, 0.1667, 0.4244], ["C", 0.5, 0.5, 0.4244], ["C", 0.6667, 0.8333, 0.4244], ["C", 0.5, 1.0, 0.4244], ["C", 0.6667, 0.3333, 0.4244], ["C", 0.8333, 0.6667, 0.4244], ["C", 0.8333, 0.1667, 0.4244], ["Si", 1.0, 0.5, 0.3826], ["Si", 0.1667, 0.8333, 0.3826], ["Si", 0.0, 0.0, 0.3826], ["Si", 0.1667, 0.3333, 0.3826], ["Si", 0.3333, 0.6667, 0.3826], ["Si", 0.3333, 0.1667, 0.3826], ["Si", 0.5, 0.5, 0.3826], ["Si", 0.6667, 0.8333, 0.3826], ["Si", 0.5, 1.0, 0.3826], ["Si", 0.6667, 0.3333, 0.3826], ["Si", 0.8333, 0.6667, 0.3826], ["Si", 0.8333, 0.1667, 0.3826], ["C", 0.1667, 0.6667, 0.3687], ["C", 0.3333, 0.0, 0.3687], ["C", 0.1667, 0.1667, 0.3687], ["C", 0.3333, 0.5, 0.3687], ["C", 0.5, 0.8333, 0.3687], ["C", 0.5, 0.3333, 0.3687], ["C", 0.6667, 0.6667, 0.3687], ["C", 0.8333, 0.0, 0.3687], ["C", 0.6667, 0.1667, 0.3687], ["C", 0.8333, 0.5, 0.3687], ["C", 0.0, 0.8333, 0.3687], ["C", 0.0, 0.3333, 0.3687], ["H", 0.1667, 0.6667, 0.3451], ["H", 0.3333, 0.0, 0.3451], ["H", 0.1667, 0.1667, 0.3451], ["H", 0.3333, 0.5, 0.3451], ["H", 0.5, 0.8333, 0.3451], ["H", 0.5, 0.3333, 0.3451], ["H", 0.6667, 0.6667, 0.3451], ["H", 0.8333, 0.0, 0.3451], ["H", 0.6667, 0.1667, 0.3451], ["H", 0.8333, 0.5, 0.3451], ["H", 0.0, 0.8333, 0.3451], ["H", 0.0, 0.3333, 0.3451], ["Si", 0.0022, 0.5041, 0.9995], ["Si", 0.1668, 0.8331, 0.0012], ["Si", 0.0009, 0.0053, 0.0001], ["Si", 0.1682, 0.3345, 0.9998], ["Si", 0.3331, 0.6684, 0.0], ["Si", 0.3322, 0.1682, 0.9988], ["Si", 0.5003, 0.5018, 0.0008], ["Si", 0.6655, 0.8377, 0.9988], ["Si", 0.4987, 0.0016, 0.9995], ["Si", 0.6699, 0.3386, 0.9998], ["Si", 0.834, 0.6733, 0.0003], ["Si", 0.8321, 0.17, 0.0018], ["C", 0.1666, 0.6669, 0.0146], ["C", 0.3336, 0.0035, 0.0136], ["C", 0.1677, 0.1691, 0.0137], ["C", 0.3331, 0.5002, 0.0137], ["C", 0.5, 0.8355, 0.0136], ["C", 0.5002, 0.3338, 0.0132], ["C", 0.6657, 0.6703, 0.0136], ["C", 0.8331, 0.0027, 0.0138], ["C", 0.6663, 0.1702, 0.0138], ["C", 0.8356, 0.5054, 0.0135], ["C", 0.0001, 0.8379, 0.0138], ["C", 0.0016, 0.3358, 0.0135], ["Si", 0.1666, 0.6665, 0.0558], ["Si", 0.3336, 0.0009, 0.0554], ["Si", 0.167, 0.167, 0.0555], ["Si", 0.3331, 0.4998, 0.0556], ["Si", 0.5, 0.8336, 0.0553], ["Si", 0.4998, 0.3329, 0.0553], ["Si", 0.6663, 0.6675, 0.0555], ["Si", 0.8331, 0.0002, 0.0556], ["Si", 0.6664, 0.1672, 0.0556], ["Si", 0.834, 0.5012, 0.0554], ["Si", 0.9999, 0.8342, 0.0556], ["Si", 0.0007, 0.334, 0.0556], ["C", 0.1667, 0.5, 0.0694], ["C", 0.3333, 0.8333, 0.0694], ["C", 0.1667, 1.0, 0.0694], ["C", 0.3333, 0.3333, 0.0694], ["C", 0.5, 0.6667, 0.0694], ["C", 0.5, 0.1667, 0.0694], ["C", 0.6667, 0.5, 0.0694], ["C", 0.8333, 0.8333, 0.0694], ["C", 0.6667, 1.0, 0.0694], ["C", 0.8333, 0.3333, 0.0694], ["C", 0.0, 0.6667, 0.0694], ["C", 0.0, 0.1667, 0.0694], ["Si", 0.1667, 0.5, 0.1112], ["Si", 0.3333, 0.8333, 0.1112], ["Si", 0.1667, 1.0, 0.1112], ["Si", 0.3333, 0.3333, 0.1112], ["Si", 0.5, 0.6667, 0.1112], ["Si", 0.5, 0.1667, 0.1112], ["Si", 0.6667, 0.5, 0.1112], ["Si", 0.8333, 0.8333, 0.1112], ["Si", 0.6667, 1.0, 0.1112], ["Si", 0.8333, 0.3333, 0.1112], ["Si", 0.0, 0.6667, 0.1112], ["Si", 0.0, 0.1667, 0.1112], ["C", 0.1667, 0.6667, 0.1251], ["C", 0.3333, 0.0, 0.1251], ["C", 0.1667, 0.1667, 0.1251], ["C", 0.3333, 0.5, 0.1251], ["C", 0.5, 0.8333, 0.1251], ["C", 0.5, 0.3333, 0.1251], ["C", 0.6667, 0.6667, 0.1251], ["C", 0.8333, 0.0, 0.1251], ["C", 0.6667, 0.1667, 0.1251], ["C", 0.8333, 0.5, 0.1251], ["C", 0.0, 0.8333, 0.1251], ["C", 0.0, 0.3333, 0.1251], ["Si", 0.1667, 0.6667, 0.1668], ["Si", 0.3333, 0.0, 0.1668], ["Si", 0.1667, 0.1667, 0.1668], ["Si", 0.3333, 0.5, 0.1668], ["Si", 0.5, 0.8333, 0.1668], ["Si", 0.5, 0.3333, 0.1668], ["Si", 0.6667, 0.6667, 0.1668], ["Si", 0.8333, 0.0, 0.1668], ["Si", 0.6667, 0.1667, 0.1668], ["Si", 0.8333, 0.5, 0.1668], ["Si", 0.0, 0.8333, 0.1668], ["Si", 0.0, 0.3333, 0.1668], ["C", 1.0, 0.5, 0.1805], ["C", 0.1667, 0.8333, 0.1805], ["C", 0.0, 0.0, 0.1805], ["C", 0.1667, 0.3333, 0.1805], ["C", 0.3333, 0.6667, 0.1805], ["C", 0.3333, 0.1667, 0.1805], ["C", 0.5, 0.5, 0.1805], ["C", 0.6667, 0.8333, 0.1805], ["C", 0.5, 1.0, 0.1805], ["C", 0.6667, 0.3333, 0.1805], ["C", 0.8333, 0.6667, 0.1805], ["C", 0.8333, 0.1667, 0.1805], ["Si", 1.0, 0.5, 0.2223], ["Si", 0.1667, 0.8333, 0.2223], ["Si", 0.0, 0.0, 0.2223], ["Si", 0.1667, 0.3333, 0.2223], ["Si", 0.3333, 0.6667, 0.2223], ["Si", 0.3333, 0.1667, 0.2223], ["Si", 0.5, 0.5, 0.2223], ["Si", 0.6667, 0.8333, 0.2223], ["Si", 0.5, 1.0, 0.2223], ["Si", 0.6667, 0.3333, 0.2223], ["Si", 0.8333, 0.6667, 0.2223], ["Si", 0.8333, 0.1667, 0.2223], ["C", 0.1667, 0.6667, 0.2363], ["C", 0.3333, 0.0, 0.2363], ["C", 0.1667, 0.1667, 0.2363], ["C", 0.3333, 0.5, 0.2363], ["C", 0.5, 0.8333, 0.2363], ["C", 0.5, 0.3333, 0.2363], ["C", 0.6667, 0.6667, 0.2363], ["C", 0.8333, 0.0, 0.2363], ["C", 0.6667, 0.1667, 0.2363], ["C", 0.8333, 0.5, 0.2363], ["C", 0.0, 0.8333, 0.2363], ["C", 0.0, 0.3333, 0.2363], ["H", 0.1667, 0.6667, 0.2599], ["H", 0.3333, 0.0, 0.2599], ["H", 0.1667, 0.1667, 0.2599], ["H", 0.3333, 0.5, 0.2599], ["H", 0.5, 0.8333, 0.2599], ["H", 0.5, 0.3333, 0.2599], ["H", 0.6667, 0.6667, 0.2599], ["H", 0.8333, 0.0, 0.2599], ["H", 0.6667, 0.1667, 0.2599], ["H", 0.8333, 0.5, 0.2599], ["H", 0.0, 0.8333, 0.2599], ["H", 0.0, 0.3333, 0.2599], ["O", 0.8819, 0.3588, 0.7757], ["O", 0.4923, 0.8435, 0.9035], ["Sc", 0.0905, 0.1789, 0.7327], ["Sc", 0.7616, 0.3851, 0.8126], ["O", 0.5797, 0.3202, 0.7359], ["Sc", 0.2364, 0.7019, 0.8217], ["O", 0.168, 0.3253, 0.9624], ["Ti", 0.1766, 0.9765, 0.7713], ["O", 0.482, 0.5356, 0.7539], ["O", 0.6657, 0.5059, 0.6911], ["O", 0.2906, 0.9614, 0.7436], ["Sc", 0.3395, 0.5235, 0.719], ["O", 0.0276, 0.6786, 0.6897], ["O", 0.8409, 0.166, 0.6427], ["O", 0.5031, 0.6431, 0.6894], ["O", 0.0033, 0.4958, 0.9633], ["O", 0.9997, 0.001, 0.6424], ["O", 0.3288, 0.8212, 0.6872], ["O", 0.832, 0.5163, 0.9109], ["Sc", 0.4832, 0.7048, 0.7771], ["O", 0.4556, 0.834, 0.8079], ["O", 0.0052, 0.9056, 0.8056], ["O", 0.3259, 0.6566, 0.9647], ["O", 0.0135, 0.5006, 0.6425], ["O", 0.3235, 0.4982, 0.912], ["Sc", 0.8115, 0.9978, 0.6716], ["O", 0.1787, 0.0124, 0.689], ["Sc", 0.3412, 0.0023, 0.6646], ["Sc", 0.6621, 0.3187, 0.6871], ["Ti", 0.9729, 0.175, 0.9405], ["O", 0.3189, 0.1694, 0.9617], ["O", 0.6798, 0.6679, 0.9088], ["O", 0.8279, 0.681, 0.6417], ["Sc", 0.4638, 0.9275, 0.7242], ["O", 0.6312, 0.1729, 0.8097], ["O", 0.0005, 0.6125, 0.8145], ["O", 0.8555, 0.6802, 0.8589], ["Sc", 0.4898, 0.8038, 0.6657], ["Sc", 0.3728, 0.1727, 0.7255], ["O", 0.8449, 0.0276, 0.918], ["O", 0.9951, 0.9574, 0.7505], ["O", 0.0005, 0.019, 0.9633], ["Ti", 0.6235, 0.4832, 0.757], ["O", 0.2302, 0.5465, 0.798], ["Sc", 0.185, 0.186, 0.668], ["Sc", 0.6778, 0.5173, 0.9384], ["O", 0.329, 0.1632, 0.6405], ["O", 0.317, 0.6662, 0.6401], ["Sc", 0.1834, 0.5485, 0.9348], ["Ti", 0.338, 0.8495, 0.8843], ["Sc", 0.5392, 0.1946, 0.8859], ["Ti", 0.0726, 0.38, 0.7823], ["Ti", 0.0008, 0.7661, 0.8304], ["O", 0.1528, 0.3253, 0.6419], ["Sc", 0.4655, 0.6512, 0.8856], ["Sc", 0.9906, 0.3345, 0.6715], ["Sc", 0.7915, 0.8075, 0.7354], ["O", 0.8297, 0.1758, 0.9641], ["Ti", 0.7855, 0.2201, 0.744], ["O", 0.0228, 0.2162, 0.8015], ["Sc", 0.6262, 0.9891, 0.9339], ["O", 0.2488, 0.1633, 0.7631], ["O", 0.5022, 0.4923, 0.9641], ["O", 0.5431, 0.5649, 0.8567], ["O", 0.8866, 0.126, 0.7494], ["O", 0.3556, 0.0189, 0.9053], ["O", 0.1833, 0.7113, 0.9099], ["O", 0.4926, 0.9803, 0.6402], ["O", 0.677, 0.8541, 0.9626], ["O", 0.1651, 0.8273, 0.9659], ["O", 0.0217, 0.8744, 0.9148], ["Sc", 0.0016, 0.7049, 0.8943], ["O", 0.2874, 0.2955, 0.707], ["O", 0.6861, 0.3564, 0.9636], ["O", 0.1458, 0.8029, 0.858], ["O", 0.4014, 0.7286, 0.7412], ["O", 0.3288, 0.6957, 0.8606], ["O", 0.819, 0.8209, 0.6903], ["O", 0.5042, 0.0051, 0.964], ["O", 0.6092, 0.0794, 0.7511], ["O", 0.4821, 0.1216, 0.6957], ["O", 0.2694, 0.93, 0.8034], ["Ti", 0.6491, 0.6264, 0.6687], ["O", 0.5196, 0.3681, 0.9074], ["Sc", 0.3574, 0.3604, 0.9355], ["Sc", 0.833, 0.3519, 0.9334], ["O", 0.6347, 0.9471, 0.6956], ["O", 0.6681, 0.3238, 0.6432], ["O", 0.0074, 0.3326, 0.9192], ["O", 0.7036, 0.8379, 0.7738], ["O", 0.7911, 0.6365, 0.7464], ["Sc", 0.2129, 0.9739, 0.9375], ["Sc", 0.9976, 0.8281, 0.6707], ["Sc", 0.8355, 0.8443, 0.9343], ["O", 0.826, 0.2964, 0.7047], ["O", 0.1653, 0.5088, 0.6917], ["O", 0.6673, 0.8321, 0.641], ["O", 0.6667, 0.37, 0.857], ["O", 0.1535, 0.3816, 0.7471], ["Sc", 0.8988, 0.0063, 0.7867], ["O", 0.6764, 0.1782, 0.9116], ["O", 0.8244, 0.6843, 0.9641], ["O", 0.0004, 0.1616, 0.6912], ["Ti", 0.4685, 0.0087, 0.8153], ["Ti", 0.1583, 0.6549, 0.6713], ["Ti", 0.6691, 0.5307, 0.8736], ["O", 0.6517, 0.4584, 0.7952], ["O", 0.5169, 0.5099, 0.6401], ["O", 0.1605, 0.8263, 0.641], ["O", 0.4558, 0.0124, 0.8559]]}, "structure_after_r2scan": {"lattice_angstrom": [[9.228, 5.328, 0.0], [-9.228, 5.328, 0.0], [0.0, 0.0, 45.3]], "sites_fractional": [["Si", 0.0003, 0.4993, 0.6056], ["Si", 0.1648, 0.8304, 0.6041], ["Si", 0.9997, 0.9993, 0.6054], ["Si", 0.1643, 0.3325, 0.6052], ["Si", 0.3292, 0.6636, 0.6041], ["Si", 0.3342, 0.1671, 0.6039], ["Si", 0.5012, 0.4995, 0.6043], ["Si", 0.6666, 0.8311, 0.6038], ["Si", 0.5004, 0.9963, 0.6042], ["Si", 0.6662, 0.3302, 0.6072], ["Si", 0.8312, 0.6666, 0.6053], ["Si", 0.833, 0.1658, 0.6058], ["C", 0.1642, 0.6648, 0.5905], ["C", 0.3329, 0.9984, 0.5911], ["C", 0.1658, 0.1661, 0.5913], ["C", 0.3321, 0.4979, 0.5914], ["C", 0.4991, 0.8297, 0.5906], ["C", 0.5015, 0.3324, 0.5913], ["C", 0.6668, 0.6661, 0.5903], ["C", 0.8335, 0.9996, 0.5915], ["C", 0.6667, 0.1651, 0.5917], ["C", 0.8326, 0.4991, 0.5927], ["C", 0.9992, 0.8327, 0.5914], ["C", 0.9984, 0.3326, 0.5914], ["Si", 0.1658, 0.6661, 0.5492], ["Si", 0.3332, 0.9997, 0.5494], ["Si", 0.1663, 0.1666, 0.5495], ["Si", 0.3329, 0.4994, 0.5496], ["Si", 0.4999, 0.8325, 0.5492], ["Si", 0.5007, 0.3331, 0.5497], ["Si", 0.6668, 0.6666, 0.5491], ["Si", 0.8335, 0.0001, 0.5496], ["Si", 0.6669, 0.1667, 0.5499], ["Si", 0.833, 0.4996, 0.5502], ["Si", 0.9996, 0.8332, 0.5495], ["Si", 0.9994, 0.3332, 0.5497], ["C", 0.1667, 0.5, 0.5356], ["C", 0.3333, 0.8333, 0.5356], ["C", 0.1667, 1.0, 0.5356], ["C", 0.3333, 0.3333, 0.5356], ["C", 0.5, 0.6667, 0.5356], ["C", 0.5, 0.1667, 0.5356], ["C", 0.6667, 0.5, 0.5356], ["C", 0.8333, 0.8333, 0.5356], ["C", 0.6667, 1.0, 0.5356], ["C", 0.8333, 0.3333, 0.5356], ["C", 0.0, 0.6667, 0.5356], ["C", 0.0, 0.1667, 0.5356], ["Si", 0.1667, 0.5, 0.4938], ["Si", 0.3333, 0.8333, 0.4938], ["Si", 0.1667, 1.0, 0.4938], ["Si", 0.3333, 0.3333, 0.4938], ["Si", 0.5, 0.6667, 0.4938], ["Si", 0.5, 0.1667, 0.4938], ["Si", 0.6667, 0.5, 0.4938], ["Si", 0.8333, 0.8333, 0.4938], ["Si", 0.6667, 1.0, 0.4938], ["Si", 0.8333, 0.3333, 0.4938], ["Si", 0.0, 0.6667, 0.4938], ["Si", 0.0, 0.1667, 0.4938], ["C", 0.1667, 0.6667, 0.4799], ["C", 0.3333, 0.0, 0.4799], ["C", 0.1667, 0.1667, 0.4799], ["C", 0.3333, 0.5, 0.4799], ["C", 0.5, 0.8333, 0.4799], ["C", 0.5, 0.3333, 0.4799], ["C", 0.6667, 0.6667, 0.4799], ["C", 0.8333, 0.0, 0.4799], ["C", 0.6667, 0.1667, 0.4799], ["C", 0.8333, 0.5, 0.4799], ["C", 0.0, 0.8333, 0.4799], ["C", 0.0, 0.3333, 0.4799], ["Si", 0.1667, 0.6667, 0.4382], ["Si", 0.3333, 0.0, 0.4382], ["Si", 0.1667, 0.1667, 0.4382], ["Si", 0.3333, 0.5, 0.4382], ["Si", 0.5, 0.8333, 0.4382], ["Si", 0.5, 0.3333, 0.4382], ["Si", 0.6667, 0.6667, 0.4382], ["Si", 0.8333, 0.0, 0.4382], ["Si", 0.6667, 0.1667, 0.4382], ["Si", 0.8333, 0.5, 0.4382], ["Si", 0.0, 0.8333, 0.4382], ["Si", 0.0, 0.3333, 0.4382], ["C", 1.0, 0.5, 0.4244], ["C", 0.1667, 0.8333, 0.4244], ["C", 0.0, 0.0, 0.4244], ["C", 0.1667, 0.3333, 0.4244], ["C", 0.3333, 0.6667, 0.4244], ["C", 0.3333, 0.1667, 0.4244], ["C", 0.5, 0.5, 0.4244], ["C", 0.6667, 0.8333, 0.4244], ["C", 0.5, 1.0, 0.4244], ["C", 0.6667, 0.3333, 0.4244], ["C", 0.8333, 0.6667, 0.4244], ["C", 0.8333, 0.1667, 0.4244], ["Si", 1.0, 0.5, 0.3826], ["Si", 0.1667, 0.8333, 0.3826], ["Si", 0.0, 0.0, 0.3826], ["Si", 0.1667, 0.3333, 0.3826], ["Si", 0.3333, 0.6667, 0.3826], ["Si", 0.3333, 0.1667, 0.3826], ["Si", 0.5, 0.5, 0.3826], ["Si", 0.6667, 0.8333, 0.3826], ["Si", 0.5, 1.0, 0.3826], ["Si", 0.6667, 0.3333, 0.3826], ["Si", 0.8333, 0.6667, 0.3826], ["Si", 0.8333, 0.1667, 0.3826], ["C", 0.1667, 0.6667, 0.3687], ["C", 0.3333, 0.0, 0.3687], ["C", 0.1667, 0.1667, 0.3687], ["C", 0.3333, 0.5, 0.3687], ["C", 0.5, 0.8333, 0.3687], ["C", 0.5, 0.3333, 0.3687], ["C", 0.6667, 0.6667, 0.3687], ["C", 0.8333, 0.0, 0.3687], ["C", 0.6667, 0.1667, 0.3687], ["C", 0.8333, 0.5, 0.3687], ["C", 0.0, 0.8333, 0.3687], ["C", 0.0, 0.3333, 0.3687], ["H", 0.1667, 0.6667, 0.3451], ["H", 0.3333, 0.0, 0.3451], ["H", 0.1667, 0.1667, 0.3451], ["H", 0.3333, 0.5, 0.3451], ["H", 0.5, 0.8333, 0.3451], ["H", 0.5, 0.3333, 0.3451], ["H", 0.6667, 0.6667, 0.3451], ["H", 0.8333, 0.0, 0.3451], ["H", 0.6667, 0.1667, 0.3451], ["H", 0.8333, 0.5, 0.3451], ["H", 0.0, 0.8333, 0.3451], ["H", 0.0, 0.3333, 0.3451], ["Si", 0.002, 0.5023, 0.9994], ["Si", 0.1666, 0.8311, 0.001], ["Si", 0.0013, 0.0035, 0.0002], ["Si", 0.168, 0.3328, 0.9999], ["Si", 0.3334, 0.6671, 0.9999], ["Si", 0.3318, 0.166, 0.999], ["Si", 0.5003, 0.5001, 0.0008], ["Si", 0.6658, 0.8358, 0.9991], ["Si", 0.4986, 0.0, 0.9997], ["Si", 0.6699, 0.3368, 0.9999], ["Si", 0.834, 0.6713, 0.0003], ["Si", 0.8321, 0.1683, 0.0018], ["C", 0.1668, 0.6657, 0.0144], ["C", 0.3332, 0.0014, 0.0136], ["C", 0.1677, 0.1677, 0.0138], ["C", 0.3334, 0.4993, 0.0137], ["C", 0.5001, 0.8341, 0.0136], ["C", 0.5002, 0.3323, 0.0132], ["C", 0.6658, 0.6686, 0.0136], ["C", 0.8335, 0.0014, 0.0138], ["C", 0.6663, 0.1687, 0.0138], ["C", 0.8357, 0.5039, 0.0135], ["C", 0.0003, 0.8363, 0.0138], ["C", 0.0013, 0.3343, 0.0135], ["Si", 0.1665, 0.6662, 0.0556], ["Si", 0.3335, 0.0005, 0.0554], ["Si", 0.1669, 0.1667, 0.0556], ["Si", 0.3331, 0.4996, 0.0555], ["Si", 0.4999, 0.8332, 0.0553], ["Si", 0.4998, 0.3325, 0.0553], ["Si", 0.6661, 0.6671, 0.0554], ["Si", 0.8332, 0.9999, 0.0556], ["Si", 0.6664, 0.167, 0.0556], ["Si", 0.8341, 0.501, 0.0554], ["Si", 0.9999, 0.8339, 0.0555], ["Si", 0.0006, 0.3337, 0.0555], ["C", 0.1667, 0.5, 0.0694], ["C", 0.3333, 0.8333, 0.0694], ["C", 0.1667, 1.0, 0.0694], ["C", 0.3333, 0.3333, 0.0694], ["C", 0.5, 0.6667, 0.0694], ["C", 0.5, 0.1667, 0.0694], ["C", 0.6667, 0.5, 0.0694], ["C", 0.8333, 0.8333, 0.0694], ["C", 0.6667, 1.0, 0.0694], ["C", 0.8333, 0.3333, 0.0694], ["C", 0.0, 0.6667, 0.0694], ["C", 0.0, 0.1667, 0.0694], ["Si", 0.1667, 0.5, 0.1112], ["Si", 0.3333, 0.8333, 0.1112], ["Si", 0.1667, 1.0, 0.1112], ["Si", 0.3333, 0.3333, 0.1112], ["Si", 0.5, 0.6667, 0.1112], ["Si", 0.5, 0.1667, 0.1112], ["Si", 0.6667, 0.5, 0.1112], ["Si", 0.8333, 0.8333, 0.1112], ["Si", 0.6667, 1.0, 0.1112], ["Si", 0.8333, 0.3333, 0.1112], ["Si", 0.0, 0.6667, 0.1112], ["Si", 0.0, 0.1667, 0.1112], ["C", 0.1667, 0.6667, 0.1251], ["C", 0.3333, 0.0, 0.1251], ["C", 0.1667, 0.1667, 0.1251], ["C", 0.3333, 0.5, 0.1251], ["C", 0.5, 0.8333, 0.1251], ["C", 0.5, 0.3333, 0.1251], ["C", 0.6667, 0.6667, 0.1251], ["C", 0.8333, 0.0, 0.1251], ["C", 0.6667, 0.1667, 0.1251], ["C", 0.8333, 0.5, 0.1251], ["C", 0.0, 0.8333, 0.1251], ["C", 0.0, 0.3333, 0.1251], ["Si", 0.1667, 0.6667, 0.1668], ["Si", 0.3333, 0.0, 0.1668], ["Si", 0.1667, 0.1667, 0.1668], ["Si", 0.3333, 0.5, 0.1668], ["Si", 0.5, 0.8333, 0.1668], ["Si", 0.5, 0.3333, 0.1668], ["Si", 0.6667, 0.6667, 0.1668], ["Si", 0.8333, 0.0, 0.1668], ["Si", 0.6667, 0.1667, 0.1668], ["Si", 0.8333, 0.5, 0.1668], ["Si", 0.0, 0.8333, 0.1668], ["Si", 0.0, 0.3333, 0.1668], ["C", 1.0, 0.5, 0.1805], ["C", 0.1667, 0.8333, 0.1805], ["C", 0.0, 0.0, 0.1805], ["C", 0.1667, 0.3333, 0.1805], ["C", 0.3333, 0.6667, 0.1805], ["C", 0.3333, 0.1667, 0.1805], ["C", 0.5, 0.5, 0.1805], ["C", 0.6667, 0.8333, 0.1805], ["C", 0.5, 1.0, 0.1805], ["C", 0.6667, 0.3333, 0.1805], ["C", 0.8333, 0.6667, 0.1805], ["C", 0.8333, 0.1667, 0.1805], ["Si", 1.0, 0.5, 0.2223], ["Si", 0.1667, 0.8333, 0.2223], ["Si", 0.0, 0.0, 0.2223], ["Si", 0.1667, 0.3333, 0.2223], ["Si", 0.3333, 0.6667, 0.2223], ["Si", 0.3333, 0.1667, 0.2223], ["Si", 0.5, 0.5, 0.2223], ["Si", 0.6667, 0.8333, 0.2223], ["Si", 0.5, 1.0, 0.2223], ["Si", 0.6667, 0.3333, 0.2223], ["Si", 0.8333, 0.6667, 0.2223], ["Si", 0.8333, 0.1667, 0.2223], ["C", 0.1667, 0.6667, 0.2363], ["C", 0.3333, 0.0, 0.2363], ["C", 0.1667, 0.1667, 0.2363], ["C", 0.3333, 0.5, 0.2363], ["C", 0.5, 0.8333, 0.2363], ["C", 0.5, 0.3333, 0.2363], ["C", 0.6667, 0.6667, 0.2363], ["C", 0.8333, 0.0, 0.2363], ["C", 0.6667, 0.1667, 0.2363], ["C", 0.8333, 0.5, 0.2363], ["C", 0.0, 0.8333, 0.2363], ["C", 0.0, 0.3333, 0.2363], ["H", 0.1667, 0.6667, 0.2599], ["H", 0.3333, 0.0, 0.2599], ["H", 0.1667, 0.1667, 0.2599], ["H", 0.3333, 0.5, 0.2599], ["H", 0.5, 0.8333, 0.2599], ["H", 0.5, 0.3333, 0.2599], ["H", 0.6667, 0.6667, 0.2599], ["H", 0.8333, 0.0, 0.2599], ["H", 0.6667, 0.1667, 0.2599], ["H", 0.8333, 0.5, 0.2599], ["H", 0.0, 0.8333, 0.2599], ["H", 0.0, 0.3333, 0.2599], ["O", 0.8833, 0.3506, 0.776], ["O", 0.496, 0.8373, 0.9053], ["Sc", 0.0894, 0.1738, 0.7314], ["Sc", 0.7658, 0.374, 0.8126], ["O", 0.5791, 0.32, 0.7358], ["Sc", 0.2292, 0.6677, 0.8256], ["O", 0.1671, 0.3241, 0.9626], ["Ti", 0.1881, 0.9871, 0.7716], ["O", 0.4834, 0.5349, 0.7544], ["O", 0.6654, 0.5028, 0.6903], ["O", 0.2946, 0.9627, 0.7439], ["Sc", 0.3392, 0.5204, 0.7185], ["O", 0.028, 0.6781, 0.6894], ["O", 0.8415, 0.1655, 0.6423], ["O", 0.5038, 0.6426, 0.6893], ["O", 0.0031, 0.4928, 0.9632], ["O", 0.0002, 0.9998, 0.6422], ["O", 0.3298, 0.8213, 0.687], ["O", 0.8304, 0.5112, 0.9106], ["Sc", 0.4846, 0.7056, 0.7764], ["O", 0.4201, 0.8173, 0.8059], ["O", 0.0107, 0.8858, 0.8042], ["O", 0.3272, 0.6559, 0.9645], ["O", 0.0146, 0.5007, 0.6423], ["O", 0.3225, 0.4891, 0.9128], ["Sc", 0.8122, 0.997, 0.6709], ["O", 0.1802, 0.0138, 0.6888], ["Sc", 0.3416, 0.0013, 0.6642], ["Sc", 0.6641, 0.3169, 0.6864], ["Ti", 0.9731, 0.1711, 0.9404], ["O", 0.3185, 0.1656, 0.962], ["O", 0.6785, 0.664, 0.9095], ["O", 0.8274, 0.6809, 0.6414], ["Sc", 0.4659, 0.9287, 0.7236], ["O", 0.6423, 0.1591, 0.8115], ["O", 0.9937, 0.5887, 0.8155], ["O", 0.8542, 0.67, 0.8594], ["Sc", 0.49, 0.803, 0.6653], ["Sc", 0.3735, 0.1748, 0.7243], ["O", 0.8456, 0.024, 0.9181], ["O", 0.9942, 0.9552, 0.7503], ["O", 0.0014, 0.0159, 0.9631], ["Ti", 0.6233, 0.4796, 0.7578], ["O", 0.218, 0.5157, 0.8012], ["Sc", 0.1865, 0.1864, 0.667], ["Sc", 0.6775, 0.5135, 0.9388], ["O", 0.3298, 0.1618, 0.6402], ["O", 0.3176, 0.6659, 0.64], ["Sc", 0.1837, 0.5416, 0.9354], ["Ti", 0.3462, 0.842, 0.8855], ["Sc", 0.5357, 0.1841, 0.8864], ["Ti", 0.0676, 0.3602, 0.7824], ["Ti", 0.993, 0.7446, 0.8299], ["O", 0.153, 0.3246, 0.6414], ["Sc", 0.4742, 0.6435, 0.8882], ["Sc", 0.9919, 0.3336, 0.6708], ["Sc", 0.7921, 0.8025, 0.7347], ["O", 0.8299, 0.1721, 0.9641], ["Ti", 0.7891, 0.2177, 0.7434], ["O", 0.0217, 0.1973, 0.802], ["Sc", 0.6285, 0.9865, 0.9352], ["O", 0.2485, 0.1682, 0.7602], ["O", 0.5021, 0.489, 0.9641], ["O", 0.5423, 0.5533, 0.858], ["O", 0.89, 0.1246, 0.7495], ["O", 0.3511, 0.0086, 0.9055], ["O", 0.182, 0.7003, 0.9091], ["O", 0.4926, 0.9797, 0.6401], ["O", 0.6777, 0.8506, 0.9628], ["O", 0.1636, 0.8244, 0.9656], ["O", 0.0202, 0.8674, 0.9144], ["Sc", 0.0035, 0.6983, 0.8941], ["O", 0.2896, 0.2977, 0.7057], ["O", 0.6861, 0.3531, 0.9636], ["O", 0.1459, 0.7867, 0.8554], ["O", 0.4037, 0.7274, 0.7404], ["O", 0.3392, 0.6862, 0.8626], ["O", 0.8197, 0.8197, 0.6901], ["O", 0.503, 0.003, 0.9641], ["O", 0.6127, 0.0793, 0.7507], ["O", 0.4835, 0.1201, 0.6954], ["O", 0.308, 0.0095, 0.8038], ["Ti", 0.6482, 0.6239, 0.6682], ["O", 0.5199, 0.362, 0.9081], ["Sc", 0.3565, 0.3528, 0.9363], ["Sc", 0.8321, 0.3476, 0.9336], ["O", 0.6356, 0.9475, 0.6951], ["O", 0.6685, 0.3219, 0.6429], ["O", 0.0055, 0.327, 0.9191], ["O", 0.7026, 0.8362, 0.7732], ["O", 0.7891, 0.631, 0.746], ["Sc", 0.2099, 0.9707, 0.9375], ["Sc", 0.9981, 0.8275, 0.6702], ["Sc", 0.8359, 0.8402, 0.9345], ["O", 0.8281, 0.2943, 0.7042], ["O", 0.1667, 0.5076, 0.6914], ["O", 0.667, 0.831, 0.6407], ["O", 0.6634, 0.3575, 0.8575], ["O", 0.1539, 0.3752, 0.7471], ["Sc", 0.9012, 0.9959, 0.7864], ["O", 0.6758, 0.173, 0.9122], ["O", 0.8247, 0.6808, 0.964], ["O", 0.0009, 0.1603, 0.6903], ["Ti", 0.4686, 0.0075, 0.8161], ["Ti", 0.1587, 0.6539, 0.6711], ["Ti", 0.6679, 0.5169, 0.8743], ["O", 0.6588, 0.4518, 0.7956], ["O", 0.5161, 0.5088, 0.6399], ["O", 0.1608, 0.8255, 0.6409], ["O", 0.4595, 0.9998, 0.8574]]}, "definitions": "The barrier for holes is the channel's valence edge less the insulator's, and that for electrons is the insulator's conduction edge less the channel's. By our own rule, the glass's valence edge passes over one filled level for every 20 anions, which in oxides usually puts it 0.2 to 0.7 eV under the highest, and with nitrogen can put it further. Its conduction edge passes over up to as many empty levels that are spread over fewer than ten atoms.", "run_times": ["r²SCAN and HSE06 on the channel's crystal (8 atoms): 8 s on 16 vCPUs (Intel Xeon).", "melt, quench and vibrations of the glass with PET-MAD, 6 runs (106 atoms): 1,505 to 1,633 s each on 4 vCPUs (AMD EPYC).", "r²SCAN relaxation of the glass in the DFT code, 6 runs (106 atoms): 183 to 1,069 s each on 16 vCPUs (Intel Xeon).", "levels of the glass in the DFT code, once with HSE06 and twice with dielectric-dependent PBE0, 6 runs (106 atoms): 394 to 716 s each on 16 vCPUs (Intel Xeon).", "melt and quench of the insulator on the channel with PET-MAD, 10 runs (278 atoms): 674 to 1,589 s each on 16 vCPUs (AMD EPYC, Intel Xeon).", "r²SCAN relaxation of the stack in the DFT code, 10 runs (374 atoms): 216 to 504 s each on 16 vCPUs (Intel Xeon)."]}